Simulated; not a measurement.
{"title": "Al(CH₃)₂* → AlCH₃* + CH₃(g), at a surface As atom on InAs(110)", "sort": "desorption of a radical", "process": "epitaxy on InAs from the vapour, or its doping, pretreatment or contamination", "equation": "Al(CH₃)₂* → AlCH₃* + CH₃(g)", "surface": "InAs(110): unreconstructed, and the face of cleavage rather than the usual one of growth. It is clean but for the reacting site. The site is two bonded surface atoms (In and As), of which the first bears CH₃ and the second Al(CH₃)₂. The step takes place at the second of those two atoms. In the equation, * marks a group on the surface.", "series": [{"series": "desorption of a radical, as the reaction changes (crystal: InAs; face: (110); cover of the other sites: none; other atom's group: CH₃; at a surface As atom)", "what_changes": "the reaction", "here": "Al(CH₃)₂* → AlCH₃* + CH₃(g)"}, {"series": "desorption of a radical, as the crystal changes (reaction: Al(CH₃)₂* → AlCH₃* + CH₃(g); face: (110); cover of the other sites: none; group's atom: the anion; other atom's group: CH₃)", "what_changes": "the crystal", "here": "InAs, at a surface As atom"}], "method": {"slab": "The slab has 5 atomic layers, and was built at the bulk's r²SCAN+rVV10 lattice constants. Its lowest layer is held, as is the underside's ending of H. The top's reconstruction and cover were chosen, and weren't tested against others. For this record DFT relaxed all but the 24 held atoms of the slab's 85 (AlIn₃₀As₃₀C₃H₂₁), in a periodic cell of 12.90 by 12.17 Å at 90° (1.57 nm²) that is 27.5 Å high.", "dft": "Plane-wave PAW DFT in our DFT code, with a cutoff of 510 eV (around which the plane waves fade out), a 2×2 mesh of k-points shifted from Γ by 0.5 and 0.5 of a step, Gaussian smearing of 0.02 eV and a dipole correction. Each gas is one molecule in a box, at the same cutoff. Structures were converged on r²SCAN+rVV10's own forces, to 0.03 eV/Å unless a doubt says otherwise, by our optimiser, in which a learned potential only chooses the next point. Each energy is then a single point with a search for lower electronic states, magnetic ones included. The values in HSE06-D3(BJ), rev-vdW-DF2, RPBE and ωB97M-V are such single points on r²SCAN+rVV10's structures, and not those methods' own minima or saddles. RPBE has no dispersion term, so can put a state that dispersion binds, as it does a large adsorbed molecule, far too high.", "search": "Where a state's sites or forms were searched, that was done with the potential PET-MAD (PET-MAD-S 1.6, learned from r²SCAN without spin), with D3(BJ) added. DFT relaxed the lowest few, and its lowest is given, passing over any that were seen to have split or swapped atoms. A lower form may exist."}, "known_errors": ["Too few measurements were found to check this sort of step. Against the measured barrier to methyl's desorption from GaAs(001), whose face and coverage needn't be ours, r²SCAN+rVV10 was 0.37 eV too low (19% of its size). On the same structures the error was 0.26 eV (13%) in HSE06-D3(BJ), 0.36 eV (18%) in rev-vdW-DF2, 0.74 eV (38%) in RPBE.", "On our structures, mostly of non-metals, VASP's single points repeated 133 of r²SCAN+rVV10's barriers to 0.008 eV on average (1% of their mean size), and 159 reaction energies to 0.012 eV (1%). A finer k-mesh moved such values by under 0.01 eV on average (under 1%), and by 0.17 eV at most.", "Energies are electronic ones, extrapolated to no smearing, with no zero-point, thermal or entropy terms and no spin–orbit coupling. They hold for this slab and coverage, and the slab's size wasn't varied for this case."], "values": [{"quantity": "desorption energy", "definition": "The energy that it takes to break the Al–C bond and carry the radical to the gas, with the surface relaxed before and after. No path between the two was calculated.", "eV": {"r²SCAN+rVV10": 2.77, "HSE06-D3(BJ)": 2.97, "rev-vdW-DF2": 2.79, "RPBE": 2.29}, "agreement": "The slab's 3 methods with dispersion agree on the sign, and span 0.20 eV, or 7% of r²SCAN+rVV10's value. RPBE, without dispersion, has the same sign as r²SCAN+rVV10."}], "states": {"about": "All of these are r²SCAN+rVV10's, unless a key names another method. An atom's number is its place in the cell, and a bonded neighbour is any atom within about 1.3 times the sum of the covalent radii, which at a saddle can be a mere contact. Atoms' moments are Hirshfeld's. A slab's gap and edges are those of the whole thin slab at its k-points, surface states and underside included, so they aren't the material's own. Those points omit Γ, so they can overstate even the slab's gap, and serve only to compare states. Where a molecule has no bound empty level, its LUMO is a state of its box. The dipole is the whole cell's, and is positive where its positive end is on top.", "each": [{"state": "the surface before", "formula": "AlIn₃₀As₃₀C₃H₂₁", "forms_relaxed_by_dft": 2, "bonded_neighbours_Å": {"Al77": "C82 1.95, C78 1.95, As4 2.41", "C78": "H80 1.09, H81 1.10, H79 1.10, Al77 1.95"}, "bader_charges_e": {"Al77": 2.25, "C78": -0.79}, "gap_eV": {"r²SCAN+rVV10": 1.84, "HSE06-D3(BJ)": 2.19}, "band_edges_from_the_vacuum_eV": {"r²SCAN+rVV10": {"highest_filled": -5.09, "lowest_empty": -3.25}, "HSE06-D3(BJ)": {"highest_filled": -5.26, "lowest_empty": -3.07}}, "dipole_e_Å": 0.35, "positions_Å": "As4 2.20 4.48 15.98; Al77 2.06 2.50 17.35; C78 3.76 1.77 17.98; H79 4.12 2.37 18.82; H80 3.67 0.74 18.33; H81 4.56 1.84 17.23; C82 0.35 1.76 17.94"}, {"state": "the surface after", "formula": "AlIn₃₀As₃₀C₂H₁₈", "forms_relaxed_by_dft": 2, "bonded_neighbours_Å": {"Al77": "C78 1.96, As4 2.50, As6 2.51, As13 2.85"}, "bader_charges_e": {"Al77": 2.11}, "moments_muB": {"cell": 1.0, "In9": 0.42, "As5": 0.18}, "gap_eV": {"r²SCAN+rVV10": 0.71, "HSE06-D3(BJ)": 0.91}, "band_edges_from_the_vacuum_eV": {"r²SCAN+rVV10": {"highest_filled": -4.54, "lowest_empty": -3.83}, "HSE06-D3(BJ)": {"highest_filled": -4.6, "lowest_empty": -3.69}}, "dipole_e_Å": 0.18, "positions_Å": "As4 2.03 4.28 16.08; As6 -1.95 4.24 16.14; As13 0.00 1.45 13.92; Al77 0.06 2.78 16.45; C78 0.11 1.45 17.88"}, {"state": "CH₃ in the gas", "formula": "CH₃", "bonded_neighbours_Å": {"C1": "H4 1.08, H3 1.08, H2 1.08"}, "bader_charges_e": {"C1": -0.1}, "moments_muB": {"molecule": 1.0, "C1": 0.82}, "homo_lumo_gap_eV": {"r²SCAN+rVV10": 3.84, "HSE06-D3(BJ)": 4.4}}]}, "run_times": ["relaxations with the learned potential PET-MAD and D3(BJ), 2 runs (81 to 85 atoms): 124 to 149 s each on 8 vCPUs (AMD EPYC).", "r²SCAN+rVV10 relaxation in our DFT code, with the learned potential PET-MAD choosing the steps, 4 runs (81 to 85 atoms): 125 to 1,888 s each on 16 vCPUs (AMD EPYC, Intel Xeon).", "r²SCAN+rVV10 single point in our DFT code, with a search for lower electronic states, 4 runs (81 to 85 atoms): 250 to 621 s each on 16 vCPUs (AMD EPYC, Intel Xeon).", "rev-vdW-DF2 single point in our DFT code, with a search for lower electronic states, 2 runs (81 to 85 atoms): 176 to 595 s each on 16 vCPUs (Intel Xeon, Intel Xeon 6975P-C).", "RPBE single point in our DFT code, with a search for lower electronic states, 2 runs (81 to 85 atoms): 146 to 233 s each on 16 vCPUs (AMD EPYC, Intel Xeon 6975P-C).", "HSE06-D3(BJ) single point in our DFT code, with a search for lower electronic states, 2 runs (81 to 85 atoms): 36 to 39 s each on one H100.", "ωB97M-V single point in our DFT code, with a search for lower electronic states (85 atoms): 84 s on one H100.", "r²SCAN+rVV10 relaxation of a molecule in our DFT code, with the learned potential PET-MAD choosing the steps (4 atoms): 38 s on 8 vCPUs (AMD EPYC).", "r²SCAN+rVV10 single point of a molecule in our DFT code, with a search for lower electronic states (4 atoms): 19 s on 8 vCPUs (AMD EPYC).", "rev-vdW-DF2 single point of a molecule in our DFT code, with a search for lower electronic states (4 atoms): 12 s on 8 vCPUs (AMD EPYC).", "RPBE single point of a molecule in our DFT code, with a search for lower electronic states (4 atoms): 8 s on 8 vCPUs (AMD EPYC).", "HSE06-D3(BJ) single point of a molecule in our DFT code, with a search for lower electronic states (4 atoms): 12 s on 8 vCPUs (AMD EPYC).", "ωB97M-V single point of a molecule in our DFT code, with a search for lower electronic states (4 atoms): 27 s on 8 vCPUs (AMD EPYC)."]}